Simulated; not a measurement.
{"formula": "SnBr4", "space_group": "P2_1/c", "property": "refractive index and optical absorption", "method": {"name": "r²SCAN+rVV10 by independent particles, moved to HSE06's gap, without excitons, local fields, phonons or spin–orbit coupling", "program": "dft", "known_error": "In our tests on three crystals of molecules or rare-gas atoms the refractive index was 6 to 9% too high, partly because their relaxed cells are denser than the measured ones."}, "notes": ["The onsets rest on HSE06's gap, which is too narrow in such crystals, and leave out excitons, which lower a real edge and so take back much of that error, or reverse it. In our two tests, that gap lay 0.3 and 0.4 eV above the measured edge of absorption.", "The remaining notes are on the crystal's structure and ground state.", "In a crystal of molecules, the gap in r²SCAN+rVV10 was typically 35 to 45% narrower than by G₀W₀ in our tests.", "With spin–orbit coupling a gap in r²SCAN+rVV10 is usually too narrow, so it needn't be nearer the real one than the gap without."], "caution": "Some of these results are doubtful; see the notes after them.", "values": {"refractive_index_at_long_wavelengths": 1.9, "electronic_permittivity": 3.61, "refractive_index_at_589_nm": 1.96, "birefringence_at_long_wavelengths": 0.007, "birefringence_at_589_nm": 0.008, "abbe_number": 18, "onset_of_direct_absorption_at_1_per_μm_eV": 3.67, "onset_above_band_gap_eV": 0.02, "onset_of_direct_absorption_at_10_per_μm_eV": 3.91, "direct_absorption_at_589_nm_per_μm": 0, "efficiency_of_an_ideal_solar_cell_0.5_μm_thick_by_direct_absorption_percent": 0.6}, "structure": {"cell": {"a": 10.202, "b": 6.887, "c": 10.314, "beta": 101.89}, "sites": [["Sn", "4e", 0.2528, 0.08, 0.1292], ["Br", "4e", 0.0632, 0.5879, 0.6932], ["Br", "4e", 0.187, 0.0842, 0.5676], ["Br", "4e", 0.3126, 0.5907, 0.4409], ["Br", "4e", 0.4445, 0.0767, 0.3178]], "relaxed_in": "r²SCAN+rVV10", "starting_structure": "a measured one from the Crystallography Open Database"}, "ground_state": {"method": "r²SCAN+rVV10", "program": "dft", "energy_above_hull_meV_per_atom": 0, "magnetic_order": "none"}, "notes_on_the_results": {"notes": ["Every transition is moved up by 0.76 eV, which makes the least direct gap 3.65 eV, as in HSE06. That is also its band gap.", "The transition across r²SCAN+rVV10's least direct gap, at Γ, is allowed: its Kane energy 2|p|²/m is 2.35 eV, as a mean over polarisations. That is summed over the 2 transitions within about 0.03 eV of the lowest. Another strong transition lies only 0.06 eV higher, and isn't counted.", "The polarisations' onsets lie close together: their spread, from where one reaches 1 per μm to where all do, is 0.05 eV.", "Up to 11 eV, the mean ε₂, smoothed by 0.1 eV, has peaks of 2.3 at 4.4 eV, 6.9 at 6.8 eV and 4.7 at 9.9 eV.", "Spin–orbit coupling, which is left out, narrows the least direct gap by 0.16 eV, and may move the onsets by as much.", "The remaining notes are on the crystal's structure and ground state.", "Its volume ends 9% smaller than in the measured structure from which it began. The calculation leaves out thermal and zero-point expansion."]}, "run_times": {"this_property": ["HSE06 single point with band energies (20 atoms, 18 k-points, bands at 6 k-points): 31 s on 32 vCPUs (AMD EPYC).", "r²SCAN+rVV10 single point with independent-particle optics (20 atoms, 24 k-points, 205 bands, k·p interpolation between the k-points): 35 s on 16 vCPUs (AMD EPYC).", "r²SCAN+rVV10 single point with independent-particle optics (20 atoms, 24 k-points, 1 k-point for the optics, 48 empty bands): 23 s on 16 vCPUs (AMD EPYC).", "Together these used 32 vCPU-minutes."]}}